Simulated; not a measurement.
{"formula": "KLuCuS3", "space_group": "Cmcm", "property": "magnetic ground state among collinear orders", "method": {"name": "r²SCAN", "program": "dft", "known_error": "On metals with no moment on V to Ni or in an f shell in our tests, it told rightly whether a magnet has a net moment or is an antiferromagnet in 4 of 7, gave moments to 7 of 18 that have no magnetic order, and made weak magnets' moments several times too large. Its competing phases and elements may have used any of our builds. Put on one zero, their energies agreed within 0.13 meV per atom in nine of ten, but about one magnetic run in fifty ended in another state."}, "notes": ["The moments are spins alone, and a site's is that within a sphere whose radius is about 0.4 of its atom's shortest bond.", "A label such as S1 counts that element's sites, in the structure's order."], "caution": "Some of these results are doubtful; see the notes after them.", "structure": {"cell": {"a": 3.86, "b": 13.821, "c": 10.298}, "sites": [["K", "4c", 0, 0.2579, 0.25], ["Lu", "4a", 0, 0, 0], ["Cu", "4c", 0, 0.5401, 0.25], ["S", "4c", 0, 0.947, 0.25], ["S", "8f", 0, 0.375, 0.5606]], "relaxed_in": "r²SCAN", "starting_structure": "a calculated one from the Open Quantum Materials Database"}, "values": {"magnetic_order": "antiferromagnetic", "kind_of_order_is_decided_in_this_method": true, "net_moment_μB_per_formula_unit": 0.0, "site_moments_μB": {"Cu": [0.24, -0.24], "S1": [0.12, -0.12], "S2": [0.07, -0.07]}, "list_of_orders": [{"order": "the ground state's order (spins opposed in none of the Cu–Cu pairs at 5.27 Å and all at 7.17 Å)", "energy_meV_per_magnetic_atom": -8.5}, {"order": "spins opposed in half of the Cu–Cu pairs at 5.27 Å and all at 7.17 Å", "energy_meV_per_magnetic_atom": -5.5}, {"order": "spins opposed in half of the Cu–Cu pairs at 5.27 Å and none at 7.17 Å", "energy_meV_per_magnetic_atom": -2.6}, {"order": "parallel spins", "energy_meV_per_magnetic_atom": 0}]}, "ground_state": {"method": "r²SCAN", "program": "dft", "energy_above_hull_meV_per_atom": 67}, "notes_on_the_results": {"notes": ["By their coarse meshes of k-points, the list's energies can be several meV off.", "Spins are parallel out to 6.53 Å, and opposed in all of the Cu–Cu pairs at 7.17 Å and in none at 7.72 Å. The spins form alternating (012) layers, 2.4 Å apart. DFT often gives a metal weak moments that the real one lacks, so this one's may not be real.", "This is the lowest state found from ten collinear starts. The list's distances and energies, per Cu, are from rougher runs with fewer k-points, on the structure relaxed from parallel spins. With the full k-points, and relaxed only where that promised a gain, this state lies 8.3 meV per Cu below parallel spins. Relaxing this order promised next to no gain, so its structure is the one to which the parallel start relaxed. The list leaves out further states, from +0.8 up."]}}